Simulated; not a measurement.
{"series": "XPS lines: Interstitial H, in a stack of amorphous HfO₂ between TiN(001) electrodes, by its depth", "what_changes": "its depth. The atom with the hole differs too, as each member says", "about": "These values are gathered from the members' own records, and the series may have further members that aren't given here. A pair of members is compared in the methods that have both. The methods disagree on it if two put it in opposite orders, each by more than any stated margin, and it's otherwise too close to tell if one is within that margin. Signs are counted likewise. A percentage is null where the mean size is within the margin. Agreement between methods doesn't show that they're right.", "quantities": [{"quantity": "the change that the defect makes in an atom's Ti 2p binding energy, in eV", "methods_and_checks": ["XPS binding energies by ΔSCF in VASP 6.6.1, with plane waves to 420 eV and PAW potentials, in the meta-GGA r²SCAN, the meta-GGA LAK and the GGA PBEsol, each self-consistent. A binding energy is the total energy with one core electron taken from one atom, less the ground state's, with the atoms held. The valence electrons relax about the hole. The hole is spherical and has no spin, and the other core electrons are frozen, so there are no multiplets, spin–orbit splittings, satellites or widths. The structures were relaxed beforehand in our DFT code's r²SCAN. The runs have the one k-point (¼, ¼, 0), 0.2 eV of Gaussian smearing and no spin. The electron goes to the Fermi level, so the cell stays neutral. The hole's periodic images are removed by this study's own model of a Gaussian charge between grounded plates, with the oxide's calculated optical permittivity. The metal's electrons screen the hole, partly on its own atom, whose gain is counted in the bands within about 1 eV of the Fermi level. Holes are made only in the metal and within about 5.5 Å of it, since in so small a cell a further one and its images can pull the oxide's conduction band down to the Fermi level. The defect has the lowest form that a search found near its site, from starts that were built by rule or proposed by learned potentials. It's named as it was built, and its bonds show what it became. Only a few of the added and near atoms have a hole. Most near ones were picked for a bond to an added atom or for the largest change of their potential in our DFT code, so they aren't typical. The Fermi level sets its charge. Its own images are removed by that model too, with the static permittivity and a charge that is fitted to the far atoms' levels. Each binding energy is calculated as a difference from the same line in a gas, and put on an absolute scale by the measured Ti 2p₃/₂ at 465.4 eV in TiCl₄ (as given in Kahk, Faraday Discuss., 236, 364, 2022). A shift uses no measured value. Against measurements, this study's HSE06 values (r²SCAN's at metals) were off on average by 0.32 eV (28.4%) in 55 shifts of atoms at interfaces or defects (with the right sign in 50 of the 51 of 0.3 eV or more), 0.33 eV (12.1%) in 16 shifts between layers (with the right sign in 16 of the 16 of 0.3 eV or more) and 0.42 eV (42% of a typical shift of 1 eV) in 38 lines counted from another element's or from a metal's Fermi level. Our marks are 25% with nine right signs in ten for each of the first two groups, and 0.5 eV for the third. By those, the first misses. Without GeO₂'s values, whose miss led us to change Ge's PAW file, the first group was 0.29 eV (26.6%) off, and the first misses. 49 more measured values have no calculated one. A measured peak's assignment to a bonding is itself often inferred, and some were measured on another shell, as Ga's and Ge's 3d. As a test of the frozen core, HSE06's shifts between gas molecules were set against all-electron ΔSCF in PySCF: Ti 2p was, in one shift, 0.29 eV (7%) too large. Each value is one atom's, in one small model, and atoms of one bonding differ by a few tenths of an eV in a glass. The core is frozen but for the hole."], "members": [{"member": "interstitial H, 3.2 Å into the electrode from the electrode's outer plane at interface 1: Ti86, bonded to the added H, with bonds to six N and one H", "r²SCAN": -0.05, "LAK": -0.05, "PBEsol": -0.05}, {"member": "interstitial H, 1.6 Å into the amorphous HfO₂ from the electrode's outer plane at interface 1: Ti125, bonded to the added H, with bonds to five N and one H", "note": "With the defect, O144 lies 1.4 Å from its own site in the clean stack; 13 bonds beyond the defect's own atoms have formed or broken, so the changes include a rearrangement of the stack.", "r²SCAN": -0.27, "LAK": -0.26, "PBEsol": -0.29}], "agreement": {"margin": 0.1, "all methods": {"on_each_member's_sign": {"agree": 1, "disagree": 0, "too_close_to_tell": 1}, "on_each_pair's_order": {"agree": 1, "disagree": 0}}, "LAK against r²SCAN": {"on_each_member's_sign": {"agree": 1, "disagree": 0, "too_close_to_tell": 1}, "on_each_pair's_order": {"agree": 1, "disagree": 0}, "mean_difference": 0.005, "mean_absolute_difference_as_percent_of_the_mean_size": 3.1, "mean_absolute_difference_in_changes_between_members_as_percent_of_their_mean_size": 4.5}, "PBEsol against r²SCAN": {"on_each_member's_sign": {"agree": 1, "disagree": 0, "too_close_to_tell": 1}, "on_each_pair's_order": {"agree": 1, "disagree": 0}, "mean_difference": -0.01, "mean_absolute_difference_as_percent_of_the_mean_size": 6.2, "mean_absolute_difference_in_changes_between_members_as_percent_of_their_mean_size": 9.1}}}]}